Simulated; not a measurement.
{"formula": "SrIn2P2", "space_group": "P6_3/mmc", "property": "point defect", "of": {"defect": "C on P's site"}, "method": {"name": "HSE06 supercell at one k-point, with the atoms held where r²SCAN+rVV10 left them after a search in PBEsol, and corrected for its size", "program": "VASP 6.6.1, with our DFT code for the band gap and the permittivities, and pydefect 0.10.1 for the correction", "known_error": "Only two deep acceptors' levels were checked, which were 0.06 and 0.13 eV deeper than measured."}, "notes": ["Charges from +1 to −1 were calculated, in a supercell of 70 atoms whose images lie 10.9 Å apart. There, at one mean-value k-point, away from Γ, VASP relaxed six defect structures with PBEsol, and then, with r²SCAN+rVV10, the best at each charge that the defect held. A relaxation stops, often at its first step in the second functional, once it is predicted to gain under 4 meV more in the first or 8 meV in the second, and that gain is counted. One that runs out of steps may have up to 50 meV left. The size correction (after Kumagai and Oba) uses a static permittivity of 14.6 to 17.9 by axis.", "Only the nearest neighbours are listed, so longer bonds may be left out.", "A shallow level's depth isn't the hybrid's own, since the model takes its mass and permittivity from the study in r²SCAN."], "caution": "The crystal's structure or ground state is in some doubt; see the notes after the results.", "values": {"host_band_gap_eV": 1.02, "stable_charges": [0, -1], "transition_levels": [{"charges": "0/-1", "above_valence_band_eV": 0.01, "below_conduction_band_eV": 1.01, "kind": "shallow acceptor"}]}, "structure": {"cell": {"a": 4.105, "c": 17.855}, "sites": [["Sr", "2a", 0, 0, 0], ["In", "4f", "1/3", "2/3", 0.1722], ["P", "4f", "1/3", "2/3", 0.6087]], "relaxed_in": "r²SCAN+rVV10", "starting_structure": "a measured one from the Crystallography Open Database"}, "ground_state": {"method": "r²SCAN+rVV10", "program": "our DFT code", "energy_above_hull_meV_per_atom": 0, "magnetic_order": "none"}, "notes_on_the_results": {"notes": ["VASP then ran HSE06 on two of the defect's structures and on the perfect cell, with the atoms held. Those are the states that were stable in r²SCAN or might become so, and the hybrid hasn't tested any other charge. The valence-band top is the perfect cell's highest level, moved by r²SCAN's step from its k-point to the true top, and the gap of 1.0 eV is HSE06's by our DFT code.", "As the Fermi level rises through the gap, the defect's charge goes from 0 to −1. (0/−1) is shallow: no deeper state of its hole was found, and a hydrogen-like model with a calculated band mass of 0.2 free-electron masses binds it by roughly 0.011 eV. No positive state was found to be stable in the gap.", "Counting from the valence-band top, the study from r²SCAN+rVV10's energies, in the same gap, has (0/−1) shallow, about 0.011 eV from the valence-band top by a hydrogen-like model.", "At a charge of −1, it has 3 In at 2.34 Å and 3 Sr at 2.81 Å, where P had 3 In at 2.63 Å and 3 Sr at 3.06 Å.", "The remaining notes are on the crystal's structure and ground state.", "Learned potentials relaxed some other structures of this formula and put them higher, and DFT didn't calculate them, so one may still be lower.", "At its size, the gap in r²SCAN+rVV10 is typically 20 to 40% too narrow, by our tests, and can be under half the real one."]}, "run_times": {"this_property": ["Our DFT code, r²SCAN single point, 2 runs (10 atoms): 7 s (72 k-points) and 9 s (243 k-points) on 4 vCPUs (AMD EPYC).", "Our DFT code, r²SCAN single point with band energies, 3 runs (10 atoms): from 9 s (128 k-points, bands at 13 k-points) to 19 s (128 k-points, bands at 66 k-points) on 4 vCPUs (AMD EPYC), summing to 38 s.", "Our DFT code, HSE06 single point with band energies (10 atoms, 98 k-points, bands at 1 k-point): 42 s on 16 vCPUs (AMD EPYC).", "Our DFT code, r²SCAN DFPT Γ-point phonons, permittivity and Born charges with their ground state (10 atoms, 128 k-points, further k-points of its own for the field's response): 60 s on 16 vCPUs (AMD EPYC).", "pydefect, finite-size charge corrections, 7 runs: 2 to 3 s each on 4 vCPUs, summing to 15 s.", "Its runs, timed or not, include those on the perfect crystal, and the semilocal search for the defect's structures."]}}